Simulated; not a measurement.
{"formula": "LiYb2Pt2", "space_group": "Immm", "property": "electric field gradients and quadrupole couplings", "method": {"name": "r²SCAN", "program": "dft", "known_error": "These runs use the DFT code's usual PAW data, as the ground state did."}, "notes": ["The gradients are for atoms at rest. Vzz is the tensor's principal value of largest size. A coupling is the size of eQVzz/h, for the isotope's tabulated quadrupole moment Q (Stone, IAEA, INDC(NDS)-0833, 2021).", "Spin–orbit coupling is left out, which can move the gradients at and beside Yb and Pt. In our tests it moved some heavy elements' by next to nothing, and Bi's in Bi₂Se₃ by over half.", "We haven't compared a gradient at Pt with measurement, so the known error doesn't cover it.", "The gradients are those of the magnetic state, whose order, uneven filling of the orbitals or slight distortion can give a site a gradient or an asymmetry that the structure's symmetry forbids. Where it makes a site's atoms differ, the largest is given. An NQR line leaves out the hyperfine field of that order, which would split it.", "The remaining notes are on the crystal's structure and ground state.", "r²SCAN binds trivalent Yb too weakly, by about 0.6 eV for each Yb atom beyond its usual error, and divalent YbCl₂ by 0.4, in our tests against measurement. It also puts Yb's filled 4f levels too high, which narrows the gap of a compound of divalent Yb or closes it."], "caution": "Some of these results are doubtful; see the notes after them.", "values": {"sites": {"Li": {"Vzz_1e21_V_per_m2": 0.2, "asymmetry": 0.95, "isotope": "7Li", "quadrupole_coupling_size_MHz": 0.194, "highest_NQR_line_MHz": 0.111}, "Yb": {"Vzz_1e21_V_per_m2": null}, "Pt": {"Vzz_1e21_V_per_m2": -37.0, "asymmetry": 0.06, "Vzz_axis": "along b (towards a neighbouring Pt)"}}}, "structure": {"cell": {"a": 4.174, "b": 5.729, "c": 8.409}, "sites": [["Li", "2a", 0, 0, 0], ["Yb", "4j", 0.5, 0, 0.3012], ["Pt", "4h", 0, 0.2393, 0.5]], "relaxed_in": "r²SCAN", "starting_structure": "a guess, made by putting other elements into another crystal's structure, and relaxing or resizing it with learned potentials"}, "ground_state": {"method": "r²SCAN", "program": "dft", "energy_above_hull_meV_per_atom": 0, "magnetic_order": "antiferromagnetic", "kind_of_order_is_decided_in_this_method": false}, "notes_on_the_results": {"notes": ["In 10²¹ V/m², Vzz comes out as +11.1 (asymmetry 0.93) at Yb. That isn't given as a value, since the f shell may be partly filled, and this calculation can't be relied on for which of its orbitals are filled.", "By Löwdin's projections in the DFT code, Pt's d orbitals hold 9.12 electrons, and dxy + dx²−y² − (dxz + dyz)/2 − dz² is +0.08, with z along the axis of Vzz. These counts move charge from anions to cations, so they compare only between sites with like neighbours, and to about 0.03 electron. A positive imbalance makes Vzz more positive, but uneven p orbitals, which aren't counted, often outweigh it.", "The gradient at Pt is what is left of large parts that cancel.", "At Li, a coarser mesh of k-points may change the gradient by up to a quarter, or by 0.04 × 10²¹ V/m² where it is small.", "Where the asymmetry is near 1, Vzz's sign and axis say little.", "The remaining notes are on the crystal's structure and ground state.", "The magnetic order is undecided, since the lowest states are too close to rank with confidence. DFT often gives a metal weak moments that the real one lacks, so this one's may not be real.", "Spin–orbit coupling takes the ground state's largest spin moment from 0.29 to 0.18 μB."]}, "run_times": {"this_property": ["r²SCAN single point with electric field gradients (10 atoms, 2,025 k-points, spin-polarised): 7.7 min on 16 vCPUs (Intel Xeon).", "r²SCAN single point with electric field gradients on a coarser k-mesh as a check (10 atoms, 1,008 k-points, spin-polarised): 4.3 min on 16 vCPUs (Intel Xeon).", "r²SCAN single point, with its SCF unconverged (10 atoms, 576 k-points, spin-polarised): 2.6 min on 16 vCPUs (AMD EPYC).", "r²SCAN single point (10 atoms, 576 k-points, spin-polarised): 21 min on 32 vCPUs (Intel Xeon).", "Together these used 15 vCPU-hours."]}}